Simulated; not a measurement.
{"formula": "ZrB2", "space_group": "P6/mmm", "property": "the elastic constants, and the bulk, shear and Young's moduli", "method": {"name": "small strains, starting from the crystal as relaxed in r²SCAN", "program": "our DFT code", "run_in": "r²SCAN", "as_run": ["Our DFT code strained the relaxed crystal, in r²SCAN."], "in_general": "The cell is strained slightly along each independent direction, its atoms are relaxed, and the elastic constants are read from the stresses, in the ground state's own method and magnetic order. The moduli are Hill's means for a dense polycrystal at 0 K. They say how a perfect crystal gives at first, and nothing of when it yields or breaks. Our DFT code, VASP or ABINIT gives the forces and stresses, and our own scripts fit the constants to them. Outside our DFT code they also relax the atoms, and they correct VASP's stress for its cutoff."}, "notes": ["Our DFT code strained the relaxed crystal, in r²SCAN."], "structure": {"cell": {"a": 3.168, "c": 3.551}, "sites": [["Zr", "1a", 0, 0, 0], ["B", "2d", "1/3", "2/3", 0.5]], "relaxed_in": "r²SCAN", "starting_structure": "a measured one from the Crystallography Open Database"}, "values": {"bulk_modulus_in_GPa": 243, "shear_modulus_in_GPa": 238, "Young's_modulus_in_GPa": 538}, "notes_on_the_results": {"notes": ["Elastic constants in GPa (atoms relaxed under strains of about 2%, x along a and y in the plane of a and b): C₁₁ = 577, C₁₂ = 55.4, C₁₃ = 122, C₃₃ = 441, C₄₄ = 256.", "A polycrystal, by Hill's mean: bulk modulus 243 GPa, shear modulus 238 GPa, Young's modulus 538 GPa, Poisson's ratio 0.13."]}, "run_times": {"this_calculation": ["Our DFT code, r²SCAN relaxation in a fixed cell for the elastic constants, 2 runs (3 atoms, 11,109 k-points, 1 step): 7 s each on 4 vCPUs (Intel Xeon).", "Our DFT code, r²SCAN relaxation in a fixed cell for the elastic constants, 2 runs (3 atoms, 11,109 k-points, 3 steps): 20 to 22 s each on one H100 GPU.", "Together these used 56 vCPU-seconds and 43 s of an H100."]}}